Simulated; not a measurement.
{"formula": "Mg2NiH4", "space_group": "C2/c", "property": "relaxed structure and formation energy", "method": {"name": "r²SCAN", "program": "dft", "known_error": "On compounds other than oxides and halides in our tests, it missed measured formation enthalpies by 0.06 eV per atom and volumes by 1.6% on average. Its competing phases and elements may have used one too. Put on one zero, their energies agreed within 0.13 meV per atom in nine of ten, but about one magnetic run in fifty ended in another state."}, "notes": ["A learned potential took the relaxation's first steps, and DFT finished it. No distortion of lower symmetry was looked for, except any that an order of spins or orbitals brings, so the crystal may be unstable against one.", "The hull is built from a list of measured and predicted phases of these elements, in the same method. Most of those were relaxed by a learned potential and then loosely by DFT, which in a few left the potential's cell as it was.", "In our tests the cohesive energies of 22 transition metals missed by 0.4 eV per atom on average, and a compound carries its elements' errors in proportion.", "The formation energy leaves out zero-point energy, which matters with so much hydrogen.", "A label such as Mg1 counts that element's sites, in the structure's order.", "The formation energy is relative to hcp Mg, ferromagnetic fcc Ni and H₂ molecules.", "The gap in r²SCAN is typically 20 to 30% too narrow, by our tests."], "structure": {"cell": {"a": 14.259, "b": 6.349, "c": 6.426, "beta": 113.52}, "sites": [["Mg", "4e", 0, 0.025, 0.25], ["Mg", "4e", 0, 0.5275, 0.25], ["Mg", "8f", 0.236, 0.0129, 0.9207], ["Ni", "8f", 0.1202, 0.2301, 0.0822], ["H", "8f", 0.0116, 0.2921, 0.0554], ["H", "8f", 0.1235, 0.0106, 0.5771], ["H", "8f", 0.1385, 0.3146, 0.8776], ["H", "8f", 0.2093, 0.3059, 0.3025]], "relaxed_in": "r²SCAN", "before_relaxation": {"source": "a calculated one from the Materials Project", "space_group": "C2/c", "cell": {"a": 14.224, "b": 6.343, "c": 6.42, "beta": 113.33}, "sites": [["Mg", "4e", 0, 0.0231, 0.25], ["Mg", "4e", 0, 0.5256, 0.25], ["Mg", "8f", 0.236, 0.012, 0.9196], ["Ni", "8f", 0.1199, 0.2302, 0.0819], ["H", "8f", 0.0103, 0.2901, 0.0525], ["H", "8f", 0.1242, 0.0109, 0.5776], ["H", "8f", 0.1387, 0.3155, 0.8778], ["H", "8f", 0.2079, 0.3073, 0.3032]]}}, "values": {"formation_energy_eV_per_atom": -0.297, "energy_above_hull_meV_per_atom": 0, "cohesive_energy_eV_per_atom": 2.79, "band_gap_eV": 1.91, "gap_is_direct": false, "least_direct_gap_eV": 2.01, "density_g_per_cm3": 2.77, "volume_Å3_per_atom": 9.53, "magnetic_order": "none", "dimensions_of_bonding": 3, "is_polar": false, "nearest_neighbours_Å": {"Ni–H": 1.53, "Mg–H": 2.0}, "neighbours": {"Mg1": "6 H (2 at 2.14, 2 at 2.15 and 2 at 2.44 Å)", "Mg2": "6 H (2 at 2.00, 2 at 2.07 and 2 at 2.22 Å)", "Mg3": "7 H at 2.06 to 2.32 Å", "Ni": "4 H (1 at 1.53, 2 at 1.54 and 1 at 1.55 Å) [NiH₄ tetrahedron, angles 107 to 116°]", "H1, H3 and H4": "1 Ni at 1.54 to 1.55 Å and 3 Mg at 2.00 to 2.32 Å", "H2": "1 Ni at 1.53 Å and 4 Mg at 2.14 to 2.44 Å"}, "shortest_distances_of_other_pairs_Å": {"Mg–Ni": 2.63, "Mg–Mg": 3.1}, "lowest_mixture_of_other_formulas": [{"formula": "MgH2", "space_group": "P4_2/mnm", "share_of_atoms": 0.643, "formation_energy_eV_per_atom": -0.265, "structure_is_from": "the Materials Project"}, {"formula": "MgNi2H3", "space_group": "Cmce", "share_of_atoms": 0.286, "formation_energy_eV_per_atom": -0.201, "structure_is_from": "OQMD"}, {"formula": "MgNi2", "space_group": "P6_3/mmc", "share_of_atoms": 0.071, "formation_energy_eV_per_atom": -0.167, "structure_is_from": "the Materials Project"}], "energy_above_that_mixture_meV_per_atom": -57}, "measured": ["Measured: band gap 1.68 eV (low-temperature monoclinic, powder, resistivity and reflection).", "Measured: density 2.685 g/cm³.", "Measured: density 2.72 g/cm³.", "Measured on Mg2NiH4 (C2/m): volume 9.81 Å³/atom (diffraction)."], "notes_on_the_results": {"notes": ["Through its 6 H, Mg1 shares edges with 5 Mg and 2 Ni, and corners with 6 Mg (Mg–H–Mg 158 to 173°) and 2 Ni. Through its 6 H, Mg2 shares edges with 3 Mg and 2 Ni, and corners with 6 Mg (Mg–H–Mg 116 to 158°) and 2 Ni. Through its 7 H, Mg3 shares edges with 5 Mg and 3 Ni, and corners with 6 Mg and 1 Ni. Through its 4 H, Ni shares edges with 5 Mg, and corners with 3 Mg.", "Another structure of this formula, one from the Materials Project in space group Pccn, lies 6 meV per atom above the crystal.", "The relaxed crystal is itself among the listed phases, one from the Materials Project, and the Materials Project or the COD lists a sample in its space group.", "No moments survive from a start with parallel spins.", "The band gap is indirect, from Γ to a point near k = (0.42, 0.03, 0.17). The least direct gap lies at a point near k = (0.3, 0, 0.2). Here k is in the reciprocal axes of the conventional cell."]}, "run_times": {"relaxation_and_ground_state": ["The learned potential PET-OMat, first guess at the structure, which DFT may not use (28 atoms): 10 s on 4 vCPUs (AMD EPYC).", "r²SCAN single point, 2 runs (28 atoms): 10 s (147 k-points) and 11 s (36 k-points, spin-polarised) on 16 vCPUs (AMD EPYC).", "r²SCAN relaxation (28 atoms, 36 k-points, 6 steps): 11 s on 16 vCPUs (AMD EPYC).", "r²SCAN single point with band energies, 2 runs (28 atoms, 36 k-points): 7 s (bands at 40 k-points) and 11 s (bands at 86 k-points) on 16 vCPUs (AMD EPYC).", "r²SCAN single point with band energies (28 atoms, 36 k-points, bands at 15 k-points): 13 s on 4 vCPUs (AMD EPYC).", "Together these used 15 vCPU-minutes."]}}